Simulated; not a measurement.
{"formula": "Hf2ZrCo", "space_group": "P4/mmm", "property": "Bader charges", "method": {"name": "r²SCAN, with Bader's analysis of the density", "program": "our DFT code", "known_error": "In our tests on over 100 crystals, our DFT code's and VASP's mean charges of an element differed by 0.01 e in the median, and by about 0.3 e at most, in perchlorates, where our DFT code's match a calculation with all the electrons."}, "notes": ["A Bader charge is not an oxidation state: in a salt it's usually smaller, and in an alloy it also counts how the atoms share the space.", "Our own script averages the atoms' charges, and gives any maximum of the density on a bond between two like atoms of a non-metal or metalloid to those atoms.", "Electrons between the atoms, as in an electride, count as an atom's unless the density has a maximum there.", "The values leave out spin–orbit coupling.", "The remaining notes are on the crystal's structure and ground state.", "r²SCAN puts the magnetic metals Cr, Fe and Co too low in energy beside many of their compounds, so one that has been made can seem unstable, most of all where that element is among its competing phases.", "r²SCAN can give a metal moments that are too large, or that the real one lacks, and can choose the wrong order."], "structure": {"cell": {"a": 3.189, "c": 7.558}, "sites": [["Hf", "2g", 0, 0, 0.2904], ["Zr", "1c", 0.5, 0.5, 0], ["Co", "1d", 0.5, 0.5, 0.5]], "relaxed_in": "r²SCAN", "starting_structure": "a calculated one from the Alexandria database"}, "values": {"mean_charges_e": {"Hf": 0.55, "Zr": 0.33, "Co": -1.43}, "mean_basin_volumes_Å3": {"Hf": 19.0, "Zr": 20.1, "Co": 18.7}}, "ground_state": {"method": "r²SCAN", "program": "our DFT code", "energy_above_hull_meV_per_atom": 54, "magnetic_order": "ferromagnetic"}, "run_times": {"this_property": ["Our DFT code, r²SCAN single point with Bader charges (4 atoms, 3,600 k-points, spin-polarised): 41 s on 16 vCPUs (Intel Xeon)."]}}